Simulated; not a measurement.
{"formula": "LuTaO4", "space_group": "P2/c", "property": "point defect", "of": {"defect": "Lu vacancy"}, "method": {"name": "HSE06 supercell at one k-point, with the atoms held where r²SCAN left them after a search in PBEsol, and corrected for its size", "program": "VASP 6.6.1, with our DFT code for the band gap and the permittivities, and pydefect 0.10.1 for the correction", "known_error": "This sort of defect wasn't checked systematically, but donors' levels deeper than 0.1 eV were 0.3 eV from measured ones on average, and anion vacancies' 0.5 eV; it binds localised holes less deeply than our study in r²SCAN, by up to 2 eV in the widest gaps."}, "notes": ["Charges from +3 to −3 were calculated, in a supercell of 96 atoms whose images lie 10.9 Å apart. There, at one mean-value k-point, away from Γ, VASP relaxed 50 defect structures with PBEsol, and then, with r²SCAN, the best at each charge that the defect held. A relaxation stops, often at its first step in the second functional, once it is predicted to gain under 4 meV more in the first or 8 meV in the second, and that gain is counted. One that runs out of steps may have up to 50 meV left. The size correction (after Kumagai and Oba) uses a static permittivity of 14 to 26 by axis.", "At a charge of −1 or above, the vacancy's holes can bond the anions around it in many ways. So further starting structures brought those anions together, or moved one towards the empty site. The most promising new structures, if any, were also relaxed in r²SCAN, and count where it finds them clearly lower. A still lower one isn't ruled out.", "Only the nearest neighbours are listed, so longer bonds may be left out.", "In such a compound of Ta, HSE06's gap may be too wide as well as too narrow, and the levels' depths err with it.", "The remaining notes are on the crystal's structure and ground state.", "In a wide-gap oxide of Ti, V, Nb, Ta, Mo or W, the gap in r²SCAN is typically 0 to 15% below the measured edge of absorption, by our tests.", "With spin–orbit coupling a gap in r²SCAN is usually too narrow, so it needn't be nearer the real one than the gap without."], "caution": "Some of these results are doubtful; see the notes after them.", "values": {"host_band_gap_eV": 5.75, "stable_charges": null, "transition_levels": [{"charges": "+3/+2", "above_valence_band_eV": 1.11, "below_conduction_band_eV": 4.65}, {"charges": "+2/0", "above_valence_band_eV": null, "below_conduction_band_eV": null}, {"charges": "0/-1", "above_valence_band_eV": 1.45, "below_conduction_band_eV": 4.3}, {"charges": "-1/-3", "above_valence_band_eV": 1.55, "below_conduction_band_eV": 4.2}]}, "structure": {"cell": {"a": 5.054, "b": 5.426, "c": 5.232, "beta": 96.04}, "sites": [["Lu", "2e", 0, 0.231, 0.25], ["Ta", "2f", 0.5, 0.6968, 0.25], ["O", "4g", 0.2476, 0.0832, 0.595], ["O", "4g", 0.2669, 0.4328, -0.001]], "relaxed_in": "r²SCAN", "starting_structure": "a calculated one from the Materials Project"}, "ground_state": {"method": "r²SCAN", "program": "our DFT code", "energy_above_hull_meV_per_atom": 0, "magnetic_order": "none"}, "notes_on_the_results": {"notes": ["VASP then ran HSE06 on seven of the defect's structures and on the perfect cell, with the atoms held. Those are the states that were stable in r²SCAN or might become so, and the hybrid hasn't tested any other charge. The valence-band top is the perfect cell's highest level, moved by r²SCAN's step from its k-point to the true top, and the gap of 5.8 eV is HSE06's by our DFT code. These values leave out spin–orbit coupling, which narrows the ground state's gap by 0.10 eV.", "At a charge of +1 its lowest structure was run only without spin, between two states that have spin. So a lower state there may have been missed, and the level that skips it isn't settled.", "A hybrid can put a charge's structures and spins in another order than r²SCAN does, and tends to favour bonds between anions. So any other one that r²SCAN had relaxed was to be repeated too, if by r²SCAN's differences of energy it would come within 0.2 eV of being stable in HSE06, or within 0.8 eV where it has more such bonds than r²SCAN's choice. That added one run, at a charge of +1. For the charge of +1, a state with one more such bond and no unpaired electron lies 0.10 eV below the first one that HSE06 ran, and takes its place. r²SCAN had put it about as low as its own choice.", "As the Fermi level rises through the gap, the defect's charge seems to go from +3 to +2, then 0, then −1, then −3. (+3/+2) lies 1.11 eV above the valence-band top and 4.65 eV below the conduction-band bottom. (0/−1) lies 1.45 eV above the valence-band top and 4.30 eV below the conduction-band bottom. (−1/−3) lies 1.55 eV above the valence-band top and 4.20 eV below the conduction-band bottom. It takes more than one electron at once (negative U), and there the charge −2 lies 0.20 eV higher.", "At a charge of −3, its 8 nearest O (at first 2.23 to 2.54 Å away) move about 0.2 Å outwards. At a charge of −1, one O atom nearby moves 1.3 Å, and then has 1 O at 1.47 Å. At a charge of 0, with one unpaired electron and 90% of the atoms' spin on two O, one O atom nearby moves 1.5 Å, and then has 1 O at 1.35 Å. At a charge of +2, with one unpaired electron and 93% of the atoms' spin on three O, one O atom nearby moves 2.2 Å, into the empty site, and then has 2 O at 1.38 Å. At a charge of +3, one O atom nearby moves 2.3 Å, into the empty site, and then has 2 O at 1.46 Å, and 5 atoms have between them formed 3 O–O bonds of 1.45 to 1.48 Å.", "At a charge of +2, HSE06 leaves a force of 2.2 eV/Å, net of any in the perfect cell, on an atom, so that state might gain up to some tenths of an eV by relaxing. With self-interaction taken out, the study in r²SCAN traps a hole 1.57 eV from the valence-band top, at a charge of −2. Methods can differ by half an eV or more on such a carrier, even on one structure.", "The study in r²SCAN has these doubts, which the hybrid hasn't tested. With the Fermi level at the valence-band top, Ta on Lu's site and a distant vacancy of Ta together cost 3.0 eV less, so there this vacancy may turn into such a pair.", "Separate calculations, on this crystal or similar ones, suggest that, at a charge of +3 or +2, the vacancy may have a lower structure than this search found. So the values that this is estimated to change most aren't given, and others may be off by some tenths of an eV. The other values and notes are for the structures that were found, which may persist behind a barrier that wasn't calculated."]}, "run_times": {"this_property": ["Our DFT code, r²SCAN single point (12 atoms, 72 k-points): 11 s on 4 vCPUs (Intel Xeon).", "Our DFT code, HSE06 single point with band energies (12 atoms, 40 k-points, bands at 5 k-points): 46 s on 16 vCPUs (AMD EPYC).", "Our DFT code, r²SCAN single point with band energies (12 atoms, 126 k-points, bands at 4 k-points): 14 s on 4 vCPUs (Intel Xeon Platinum 8259CL).", "Our DFT code, r²SCAN DFPT Γ-point phonons, permittivity and Born charges with their ground state (12 atoms, 72 k-points, further k-points of its own for the field's response): 4 s on one H100 GPU.", "pydefect, finite-size charge corrections, 69 runs: 2 to 6 s each on 4 vCPUs, summing to 3.6 min.", "Its runs, timed or not, include those on the perfect crystal, and the semilocal search for the defect's structures."]}}